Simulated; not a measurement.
{"material": "CuZn on 3C-SiC(001)", "family": "contacts to silicon carbide", "design": {"semiconductor": "3C-SiC", "face": "(001)", "contact": "CuZn"}, "name": "CuZn on 3C-SiC(001)", "semiconductor": "3C-SiC", "semiconductor_face": "(001)", "contact": "CuZn", "contact_structure": "relaxed from COD 9008814", "contact_space_group": "Pm-3m", "spin": "none, so any magnetic order is left out", "terminating_element": null, "segregated_element": null, "method": "Periodic cells of alternating semiconductor and contact, each with two interfaces and its own orientation of the contact, which takes the strain. The learned potential PET-MAD chose each cell's endings and arrangement. Our DFT code then relaxed all but the semiconductor's middle in r²SCAN (PAW, 480 eV). A barrier joins r²SCAN's Fermi level to the bulk's HSE06 band edges through the electrostatic potential in that middle, with spin–orbit coupling in the valence edge. It and the interface energy are means of the cell's two interfaces. The interface energy is against the bulk semiconductor and the strained contact, whose strain energy is the learned potential's, at the chemical potentials given, which are in the middle of any range that is left free, and against the pure element for any added atoms. That with no reservoir has each cell at the potentials that favour it least, of those that the two crystals allow. A relaxation has settled once its forces are under 0.12 eV/Å and the next step promises under 0.03 eV, or once they are under 0.35 eV/Å and two steps have gained under 0.03 eV.", "check_against_measurements": {"summary": "This method failed its comparison with measurements on such contacts. Against 8 published barriers of cleanly laid or reacted contacts on bare 6H-SiC, it was 0.39 eV off (root mean square), and 0.18 eV too high on average. Seven more, on oxygen-covered 3C-SiC, were 0.71 eV too low. Over all 15, the difference between two contacts was 0.51 eV off, which is worse than the 0.41 eV of predicting none, and had the right sign in only 12 of 23 pairs that differ by 0.2 eV or more. Most compounds, and interface energies, are unchecked. The calculated gaps are 0.11 to 0.14 eV under the measured ones in Hara's thesis (Kyoto University). So these values are this method's, and aren't known to be a real contact's.", "properties": {}}, "notes": ["every interface is clean and at 0 K; the search lets the outer 3 to 4 Å of each crystal mix, which for a reactive metal can take up most or all of the contact, as that may be only 11 Å thick", "the search is short and can miss the lowest arrangement, and the barriers have no image lowering or band bending", "the k-mesh is shifted to leave out the zone's centre, so states at a band's very edge aren't sampled; a negative barrier means that the Fermi level lies in the band, and its size is rough", "VASP supplied the band edges' small steps from the k-mesh to the true extrema, and the spin–orbit shift"], "electron_barrier_eV": 0.51, "hole_barrier_eV": 1.72, "hse06_band_gap_eV": 2.22, "interface_energy_J_per_m2": 1.66, "interface_energy_with_no_reservoir_J_per_m2": 2.01, "values_are": "means over the cells", "cells_without_a_result": 0, "barrier_standard_error_eV": 0.16, "barrier_standard_error_is": "from the 0.27 eV by which such a contact's cells usually scatter", "chemical_potentials_against_the_elements_eV": {"Si": -0.36, "C": -0.36, "Cu": -0.11, "Zn": -0.11}, "cells": [{"contact_face": "(100)", "contact_strains_percent": [5.5, 5.5], "area_angstrom2": 37.9, "formula": "C36Cu24Si40Zn20", "electron_barrier_eV": 0.64, "hole_barrier_eV": 1.58, "interface_energy_J_per_m2": 1.34, "k_mesh": [4, 4, 1], "largest_force_eV_per_angstrom": 0.061, "relaxation_settled": true, "thickest_mixed_layer_angstrom": 0.0, "contact_atoms": 44, "contact_atoms_over_3.6_angstrom_from_the_semiconductors": 28, "structure_from_the_learned_potential": {"lattice_angstrom": [[6.157, 0.0, 0.0], [0.0, 6.157, 0.0], [3.075, -0.014, 36.502]], "species": ["Cu", "Cu", "Cu", "Cu", "Zn", "Zn", "Zn", "Zn", "Cu", "Cu", "Cu", "Cu", "Si", "Si", "Si", "Si", "C", "C", "C", "C", "Si", "Si", "Si", "Si", "C", "C", "C", "C", "Si", "Si", "Si", "Si", "C", "C", "C", "C", "Si", "Si", "Si", "Si", "C", "C", "C", "C", "Si", "Si", "Si", "Si", "C", "C", "C", "C", "Si", "Si", "Si", "Si", "C", "C", "C", "C", "Si", "Si", "Si", "Si", "C", "C", "C", "C", "Si", "Si", "Si", "Si", "C", "C", "C", "C", "Si", "Si", "Si", "Si", "C", "C", "C", "C", "Si", "Si", "Si", "Si", "Cu", "Cu", "Cu", "Cu", "Zn", "Zn", "Zn", "Zn", "Cu", "Cu", "Cu", "Cu", "Zn", "Zn", "Zn", "Zn", "Cu", "Cu", "Cu", "Cu", "Zn", "Zn", "Zn", "Zn", "Cu", "Cu", "Cu", "Cu", "Zn", "Zn", "Zn", "Zn"], "cartesian_positions_angstrom": [[0.01, 1.55, -14.742], [6.158, 4.623, -14.742], [3.088, 4.626, -14.742], [3.079, 1.547, -14.742], [4.623, 6.167, -13.388], [1.542, 6.161, -13.388], [4.62, 3.082, -13.384], [1.545, 3.089, -13.384], [3.083, 4.627, -12.122], [3.079, 1.541, -12.122], [0.004, 1.544, -12.122], [6.157, 4.624, -12.122], [1.54, 4.622, -10.364], [4.619, 1.544, -10.364], [1.54, 1.544, -10.363], [4.619, 4.622, -10.363], [4.616, 3.083, -9.26], [1.538, 3.084, -9.26], [1.538, 6.161, -9.26], [4.616, 0.005, -9.26], [3.078, 0.005, -8.173], [3.078, 3.082, -8.172], [6.156, 3.082, -8.173], [6.156, 0.005, -8.173], [3.078, 4.622, -7.085], [3.079, 1.543, -7.083], [6.157, 4.622, -7.086], [0.0, 1.543, -7.083], [4.618, 1.542, -5.99], [1.539, 4.62, -5.991], [4.618, 4.62, -5.991], [1.54, 1.542, -5.99], [1.539, 0.001, -4.902], [1.539, 3.081, -4.901], [4.617, 0.001, -4.902], [4.617, 3.081, -4.901], [3.079, 3.079, -3.81], [3.079, 0.0, -3.81], [6.157, 3.079, -3.81], [6.157, 0.0, -3.81], [3.079, 4.618, -2.721], [3.079, 1.539, -2.721], [6.157, 4.618, -2.721], [6.157, 1.539, -2.721], [4.618, 1.539, -1.633], [4.618, 4.618, -1.633], [1.539, 1.539, -1.633], [1.539, 4.618, -1.633], [4.618, 3.079, -0.544], [4.618, 0.0, -0.544], [1.539, 3.079, -0.544], [1.539, 0.0, -0.544], [0.0, 0.0, 0.544], [0.0, 3.079, 0.544], [3.079, 0.0, 0.544], [3.079, 3.079, 0.544], [0.0, 1.539, 1.633], [0.0, 4.618, 1.633], [3.079, 1.539, 1.633], [3.079, 4.618, 1.633], [1.539, 4.618, 2.721], [1.539, 1.539, 2.721], [4.618, 4.618, 2.721], [4.618, 1.539, 2.721], [1.539, 0.0, 3.81], [1.539, 3.079, 3.81], [4.618, 0.0, 3.81], [4.618, 3.079, 3.81], [3.079, 3.077, 4.9], [3.079, -0.002, 4.9], [6.157, 3.077, 4.9], [6.157, -0.002, 4.9], [6.157, 1.538, 5.994], [0.001, 4.616, 5.993], [3.078, 4.616, 5.993], [3.08, 1.538, 5.993], [1.54, 1.535, 7.082], [4.619, 4.614, 7.082], [1.54, 4.614, 7.084], [4.618, 1.536, 7.084], [1.54, -0.002, 8.17], [4.618, 6.152, 8.17], [1.539, 3.074, 8.17], [4.619, 3.076, 8.17], [6.158, 6.152, 9.273], [3.08, 6.152, 9.275], [3.08, 3.073, 9.274], [0.001, 3.073, 9.275], [6.135, 1.529, 11.033], [0.021, 4.614, 11.033], [3.056, 4.61, 11.032], [3.1, 1.534, 11.033], [4.621, 3.095, 12.294], [1.537, 3.053, 12.294], [4.615, 6.131, 12.296], [1.542, 0.016, 12.296], [0.023, 4.616, 13.652], [6.138, 1.531, 13.652], [3.101, 1.538, 13.652], [3.059, 4.608, 13.652], [4.617, 6.139, 15.016], [4.622, 3.088, 15.016], [1.544, 6.167, 15.016], [1.539, 3.06, 15.016], [3.071, 4.61, 16.351], [3.091, 1.536, 16.352], [6.17, 4.614, 16.352], [6.15, 1.532, 16.351], [4.619, 6.146, 17.705], [4.622, 3.08, 17.705], [1.543, 6.159, 17.705], [1.54, 3.067, 17.705], [3.076, 4.611, 19.057], [3.086, 1.535, 19.057], [6.164, 4.613, 19.057], [6.155, 1.532, 19.057], [4.619, 6.148, 20.394], [4.621, 3.078, 20.394], [1.543, 6.156, 20.394], [1.54, 3.069, 20.394]]}, "structure_relaxed_in_r2scan": {"lattice_angstrom": [[6.157, 0.0, 0.0], [0.0, 6.157, 0.0], [3.075, -0.015, 36.396]], "species": ["Cu", "Cu", "Cu", "Cu", "Zn", "Zn", "Zn", "Zn", "Cu", "Cu", "Cu", "Cu", "Si", "Si", "Si", "Si", "C", "C", "C", "C", "Si", "Si", "Si", "Si", "C", "C", "C", "C", "Si", "Si", "Si", "Si", "C", "C", "C", "C", "Si", "Si", "Si", "Si", "C", "C", "C", "C", "Si", "Si", "Si", "Si", "C", "C", "C", "C", "Si", "Si", "Si", "Si", "C", "C", "C", "C", "Si", "Si", "Si", "Si", "C", "C", "C", "C", "Si", "Si", "Si", "Si", "C", "C", "C", "C", "Si", "Si", "Si", "Si", "C", "C", "C", "C", "Si", "Si", "Si", "Si", "Cu", "Cu", "Cu", "Cu", "Zn", "Zn", "Zn", "Zn", "Cu", "Cu", "Cu", "Cu", "Zn", "Zn", "Zn", "Zn", "Cu", "Cu", "Cu", "Cu", "Zn", "Zn", "Zn", "Zn", "Cu", "Cu", "Cu", "Cu", "Zn", "Zn", "Zn", "Zn"], "cartesian_positions_angstrom": [[0.147, 1.726, -14.708], [6.016, 4.452, -14.709], [3.225, 4.805, -14.709], [2.937, 1.374, -14.709], [4.765, 6.274, -13.407], [1.397, 6.058, -13.408], [4.476, 2.98, -13.408], [1.687, 3.196, -13.407], [3.148, 4.746, -12.12], [3.014, 1.426, -12.12], [0.069, 1.667, -12.12], [6.093, 4.505, -12.12], [1.542, 4.62, -10.392], [4.62, 1.541, -10.392], [1.541, 1.542, -10.352], [4.62, 4.62, -10.352], [4.612, 3.074, -9.272], [1.547, 3.088, -9.272], [1.534, 6.153, -9.272], [4.625, 0.009, -9.273], [3.08, 0.002, -8.184], [3.079, 3.081, -8.178], [6.158, 3.081, -8.184], [6.158, 0.002, -8.178], [3.081, 4.621, -7.088], [3.078, 1.54, -7.088], [6.157, 4.619, -7.088], [0.003, 1.542, -7.088], [4.619, 1.54, -5.996], [1.54, 4.619, -5.996], [4.619, 4.619, -5.995], [1.54, 1.541, -5.994], [1.539, 0.001, -4.903], [1.54, 3.08, -4.902], [4.618, 0.001, -4.903], [4.618, 3.079, -4.903], [3.079, 3.079, -3.81], [3.079, 0.0, -3.81], [6.157, 3.079, -3.81], [6.157, 0.0, -3.81], [3.079, 4.618, -2.721], [3.079, 1.539, -2.721], [6.157, 4.618, -2.721], [6.157, 1.539, -2.721], [4.618, 1.539, -1.633], [4.618, 4.618, -1.633], [1.539, 1.539, -1.633], [1.539, 4.618, -1.633], [4.618, 3.079, -0.544], [4.618, 0.0, -0.544], [1.539, 3.079, -0.544], [1.539, 0.0, -0.544], [0.0, 0.0, 0.544], [0.0, 3.079, 0.544], [3.079, 0.0, 0.544], [3.079, 3.079, 0.544], [0.0, 1.539, 1.633], [0.0, 4.618, 1.633], [3.079, 1.539, 1.633], [3.079, 4.618, 1.633], [1.539, 4.618, 2.721], [1.539, 1.539, 2.721], [4.618, 4.618, 2.721], [4.618, 1.539, 2.721], [1.539, 0.0, 3.81], [1.539, 3.079, 3.81], [4.618, 0.0, 3.81], [4.618, 3.079, 3.81], [3.078, 3.079, 4.904], [3.079, 0.0, 4.904], [6.157, 3.079, 4.904], [6.157, 0.0, 4.904], [6.156, 1.539, 5.998], [0.002, 4.619, 5.999], [3.077, 4.617, 5.998], [3.08, 1.541, 5.998], [1.539, 1.54, 7.089], [4.618, 4.618, 7.089], [1.539, 4.618, 7.097], [4.618, 1.539, 7.097], [1.543, 0.008, 8.186], [4.614, 6.149, 8.185], [1.535, 3.071, 8.185], [4.622, 3.087, 8.185], [6.157, 6.157, 9.275], [3.078, 6.158, 9.3], [3.078, 3.079, 9.274], [0.0, 3.08, 9.299], [6.024, 1.5, 11.037], [0.134, 4.658, 11.038], [2.945, 4.578, 11.038], [3.213, 1.58, 11.038], [4.687, 3.242, 12.328], [1.471, 2.917, 12.328], [4.55, 5.995, 12.328], [1.609, 0.163, 12.328], [0.198, 4.717, 13.633], [5.96, 1.44, 13.633], [3.277, 1.639, 13.633], [2.881, 4.519, 13.633], [4.499, 5.975, 15.026], [4.738, 3.26, 15.026], [1.659, 6.339, 15.026], [1.42, 2.896, 15.026], [2.882, 4.468, 16.316], [3.275, 1.688, 16.316], [6.354, 4.766, 16.316], [5.961, 1.39, 16.316], [4.474, 5.986, 17.664], [4.762, 3.247, 17.665], [1.683, 6.326, 17.665], [1.395, 2.908, 17.664], [2.888, 4.447, 19.013], [3.268, 1.706, 19.013], [6.347, 4.785, 19.013], [5.967, 1.368, 19.013], [4.458, 5.997, 20.298], [4.777, 3.233, 20.299], [1.699, 6.312, 20.299], [1.379, 2.919, 20.298]]}}, {"contact_face": "(210)", "contact_strains_percent": [5.5, -5.7], "area_angstrom2": 37.9, "formula": "C36Cu20Si40Zn18", "electron_barrier_eV": 0.55, "hole_barrier_eV": 1.68, "interface_energy_J_per_m2": 1.82, "k_mesh": [4, 4, 1], "largest_force_eV_per_angstrom": 0.094, "relaxation_settled": true, "thickest_mixed_layer_angstrom": 0.0, "contact_atoms": 38, "contact_atoms_over_3.6_angstrom_from_the_semiconductors": 24, "structure_from_the_learned_potential": {"lattice_angstrom": [[6.157, 0.0, 0.0], [0.0, 6.157, 0.0], [3.076, 1.381, 34.468]], "species": ["Zn", "Zn", "Cu", "Cu", "Zn", "Zn", "Zn", "Zn", "Cu", "Cu", "Cu", "Cu", "Si", "Si", "Si", "Si", "C", "C", "C", "C", "Si", "Si", "Si", "Si", "C", "C", "C", "C", "Si", "Si", "Si", "Si", "C", "C", "C", "C", "Si", "Si", "Si", "Si", "C", "C", "C", "C", "Si", "Si", "Si", "Si", "C", "C", "C", "C", "Si", "Si", "Si", "Si", "C", "C", "C", "C", "Si", "Si", "Si", "Si", "C", "C", "C", "C", "Si", "Si", "Si", "Si", "C", "C", "C", "C", "Si", "Si", "Si", "Si", "C", "C", "C", "C", "Si", "Si", "Si", "Si", "Cu", "Cu", "Cu", "Cu", "Zn", "Zn", "Zn", "Zn", "Cu", "Cu", "Zn", "Zn", "Cu", "Cu", "Zn", "Zn", "Cu", "Cu", "Zn", "Zn", "Cu", "Cu", "Zn", "Zn", "Cu", "Cu"], "cartesian_positions_angstrom": [[1.546, 2.116, -15.164], [4.625, 2.114, -15.152], [0.009, 4.088, -14.541], [3.08, 4.088, -14.54], [4.622, 6.041, -13.741], [1.544, 6.046, -13.742], [4.622, 3.057, -12.8], [1.543, 3.051, -12.803], [6.158, 1.238, -12.131], [3.084, 1.238, -12.131], [3.079, 4.852, -12.094], [0.005, 4.852, -12.094], [1.54, 1.536, -10.371], [4.618, 1.536, -10.37], [4.62, 4.631, -10.353], [1.541, 4.632, -10.351], [1.539, 3.078, -9.271], [4.617, 3.079, -9.27], [1.539, 0.01, -9.248], [4.617, 0.01, -9.248], [0.0, 3.079, -8.177], [3.079, 3.079, -8.178], [0.0, 0.008, -8.166], [3.079, 0.008, -8.165], [3.077, 4.619, -7.088], [-0.002, 4.619, -7.088], [-0.002, 1.546, -7.081], [3.077, 1.546, -7.081], [1.538, 4.618, -5.992], [4.617, 4.618, -5.992], [4.616, 1.544, -5.987], [1.538, 1.543, -5.987], [1.539, 0.0, -4.903], [1.539, 3.082, -4.9], [4.618, 0.0, -4.903], [4.617, 3.082, -4.9], [3.079, 3.079, -3.81], [3.079, 0.0, -3.81], [6.157, 3.079, -3.81], [6.157, 0.0, -3.81], [3.079, 4.618, -2.721], [3.079, 1.539, -2.721], [6.157, 4.618, -2.721], [6.157, 1.539, -2.721], [4.618, 1.539, -1.633], [4.618, 4.618, -1.633], [1.539, 1.539, -1.633], [1.539, 4.618, -1.633], [4.618, 3.079, -0.544], [4.618, 0.0, -0.544], [1.539, 3.079, -0.544], [1.539, 0.0, -0.544], [0.0, 0.0, 0.544], [0.0, 3.079, 0.544], [3.079, 0.0, 0.544], [3.079, 3.079, 0.544], [0.0, 1.539, 1.633], [0.0, 4.618, 1.633], [3.079, 1.539, 1.633], [3.079, 4.618, 1.633], [1.539, 4.618, 2.721], [1.539, 1.539, 2.721], [4.618, 4.618, 2.721], [4.618, 1.539, 2.721], [1.539, 0.0, 3.81], [1.539, 3.079, 3.81], [4.618, 0.0, 3.81], [4.618, 3.079, 3.81], [3.079, 3.076, 4.903], [3.079, -0.002, 4.892], [6.158, 3.076, 4.903], [6.157, -0.002, 4.892], [3.079, 1.525, 5.992], [6.159, 1.524, 5.992], [6.156, 4.628, 5.992], [3.08, 4.627, 5.992], [4.619, 1.515, 7.077], [1.54, 4.633, 7.076], [1.541, 1.516, 7.079], [4.618, 4.632, 7.08], [4.618, 3.069, 8.118], [1.54, 3.075, 8.117], [4.618, -0.001, 8.214], [1.539, -0.004, 8.214], [3.08, 3.087, 9.186], [6.158, 3.087, 9.185], [6.158, 6.146, 9.342], [3.079, 6.145, 9.342], [6.112, 4.38, 11.036], [3.127, 4.38, 11.036], [2.995, 1.767, 11.039], [0.082, 1.768, 11.04], [4.618, 0.064, 11.794], [1.54, 6.102, 11.818], [4.62, 3.027, 12.638], [1.542, 3.126, 12.667], [6.109, 5.005, 13.495], [3.131, 5.006, 13.495], [1.542, 0.869, 14.126], [4.62, 0.865, 14.155], [3.085, 2.738, 14.759], [-0.002, 2.738, 14.759], [4.62, 4.588, 15.466], [1.542, 4.588, 15.417], [3.07, 0.313, 16.049], [0.014, 0.313, 16.048], [4.621, 2.182, 16.716], [1.542, 2.185, 16.711], [3.071, 4.052, 17.388], [0.014, 4.052, 17.389], [4.621, 5.931, 17.993], [1.542, 5.934, 18.002], [3.082, 1.631, 18.666], [0.004, 1.631, 18.666]]}, "structure_relaxed_in_r2scan": {"lattice_angstrom": [[6.157, 0.0, 0.0], [0.0, 6.157, 0.0], [3.078, 1.226, 34.245]], "species": ["Zn", "Zn", "Cu", "Cu", "Zn", "Zn", "Zn", "Zn", "Cu", "Cu", "Cu", "Cu", "Si", "Si", "Si", "Si", "C", "C", "C", "C", "Si", "Si", "Si", "Si", "C", "C", "C", "C", "Si", "Si", "Si", "Si", "C", "C", "C", "C", "Si", "Si", "Si", "Si", "C", "C", "C", "C", "Si", "Si", "Si", "Si", "C", "C", "C", "C", "Si", "Si", "Si", "Si", "C", "C", "C", "C", "Si", "Si", "Si", "Si", "C", "C", "C", "C", "Si", "Si", "Si", "Si", "C", "C", "C", "C", "Si", "Si", "Si", "Si", "C", "C", "C", "C", "Si", "Si", "Si", "Si", "Cu", "Cu", "Cu", "Cu", "Zn", "Zn", "Zn", "Zn", "Cu", "Cu", "Zn", "Zn", "Cu", "Cu", "Zn", "Zn", "Cu", "Cu", "Zn", "Zn", "Cu", "Cu", "Zn", "Zn", "Cu", "Cu"], "cartesian_positions_angstrom": [[1.542, 2.097, -15.087], [4.621, 2.089, -15.07], [0.006, 4.025, -14.492], [3.076, 4.025, -14.492], [4.62, 5.977, -13.686], [1.541, 5.986, -13.682], [4.619, 3.113, -12.724], [1.54, 3.103, -12.725], [6.154, 1.258, -12.183], [3.084, 1.258, -12.183], [3.076, 4.874, -12.07], [0.004, 4.874, -12.07], [1.54, 1.532, -10.406], [4.618, 1.532, -10.403], [4.618, 4.622, -10.361], [1.54, 4.622, -10.359], [1.54, 3.067, -9.289], [4.618, 3.068, -9.288], [1.54, 0.01, -9.273], [4.618, 0.01, -9.272], [0.0, 3.071, -8.192], [3.079, 3.071, -8.192], [0.0, 0.008, -8.183], [3.079, 0.008, -8.183], [3.079, 4.616, -7.098], [0.0, 4.616, -7.098], [0.0, 1.542, -7.086], [3.079, 1.542, -7.086], [1.54, 4.617, -6.001], [4.618, 4.617, -6.001], [4.618, 1.541, -5.995], [1.54, 1.541, -5.995], [1.539, -0.001, -4.904], [1.539, 3.08, -4.903], [4.618, -0.001, -4.904], [4.618, 3.08, -4.903], [3.079, 3.079, -3.81], [3.079, 0.0, -3.81], [6.157, 3.079, -3.81], [6.157, 0.0, -3.81], [3.079, 4.618, -2.721], [3.079, 1.539, -2.721], [6.157, 4.618, -2.721], [6.157, 1.539, -2.721], [4.618, 1.539, -1.633], [4.618, 4.618, -1.633], [1.539, 1.539, -1.633], [1.539, 4.618, -1.633], [4.618, 3.079, -0.544], [4.618, 0.0, -0.544], [1.539, 3.079, -0.544], [1.539, 0.0, -0.544], [0.0, 0.0, 0.544], [0.0, 3.079, 0.544], [3.079, 0.0, 0.544], [3.079, 3.079, 0.544], [0.0, 1.539, 1.633], [0.0, 4.618, 1.633], [3.079, 1.539, 1.633], [3.079, 4.618, 1.633], [1.539, 4.618, 2.721], [1.539, 1.539, 2.721], [4.618, 4.618, 2.721], [4.618, 1.539, 2.721], [1.539, 0.0, 3.81], [1.539, 3.079, 3.81], [4.618, 0.0, 3.81], [4.618, 3.079, 3.81], [3.079, 3.079, 4.912], [3.079, 0.001, 4.902], [6.157, 3.079, 4.912], [6.157, 0.001, 4.902], [3.078, 1.53, 6.0], [6.158, 1.53, 6.0], [6.157, 4.628, 6.004], [3.08, 4.628, 6.004], [4.618, 1.522, 7.095], [1.54, 4.638, 7.101], [1.54, 1.524, 7.099], [4.619, 4.636, 7.105], [4.618, 3.07, 8.153], [1.54, 3.079, 8.151], [4.618, 0.009, 8.232], [1.539, 0.005, 8.233], [3.079, 3.082, 9.219], [6.157, 3.082, 9.219], [6.157, 6.162, 9.366], [3.079, 6.161, 9.366], [6.09, 4.403, 11.039], [3.147, 4.402, 11.039], [2.959, 1.78, 11.088], [0.121, 1.781, 11.089], [4.619, 0.097, 11.763], [1.54, 6.075, 11.802], [4.619, 3.076, 12.648], [1.54, 3.221, 12.689], [6.08, 5.065, 13.488], [3.158, 5.065, 13.488], [1.541, 0.968, 14.038], [4.62, 0.951, 14.094], [3.09, 2.797, 14.768], [-0.008, 2.797, 14.768], [4.62, 4.628, 15.444], [1.541, 4.629, 15.367], [3.06, 0.33, 15.936], [0.021, 0.33, 15.936], [4.62, 2.15, 16.687], [1.541, 2.154, 16.679], [3.062, 4.007, 17.303], [0.02, 4.007, 17.303], [4.62, 5.836, 17.859], [1.541, 5.844, 17.87], [3.083, 1.466, 18.599], [-0.001, 1.466, 18.6]]}}, {"contact_face": "(110)", "contact_strains_percent": [0.0, -5.7], "area_angstrom2": 56.9, "formula": "C60Cu33Si66Zn34", "electron_barrier_eV": 0.33, "hole_barrier_eV": 1.89, "interface_energy_J_per_m2": 1.82, "k_mesh": [4, 4, 1], "largest_force_eV_per_angstrom": 0.083, "relaxation_settled": true, "thickest_mixed_layer_angstrom": 0.0, "contact_atoms": 67, "contact_atoms_over_3.6_angstrom_from_the_semiconductors": 50, "structure_from_the_learned_potential": {"lattice_angstrom": [[3.079, 6.157, 0.0], [-6.157, 6.157, 0.0], [2.229, 0.484, 38.536]], "species": ["Zn", "Cu", "Cu", "Zn", "Zn", "Cu", "Cu", "Zn", "Zn", "Cu", "Zn", "Cu", "Cu", "Zn", "Zn", "Zn", "Zn", "Cu", "Cu", "Si", "Si", "Si", "Si", "Si", "Si", "C", "C", "C", "C", "C", "C", "Si", "Si", "Si", "Si", "Si", "Si", "C", "C", "C", "C", "C", "C", "Si", "Si", "Si", "Si", "Si", "Si", "C", "C", "C", "C", "C", "C", "Si", "Si", "Si", "Si", "Si", "Si", "C", "C", "C", "C", "C", "C", "Si", "Si", "Si", "Si", "Si", "Si", "C", "C", "C", "C", "C", "C", "Si", "Si", "Si", "Si", "Si", "Si", "C", "C", "C", "C", "C", "C", "Si", "Si", "Si", "Si", "Si", "Si", "C", "C", "C", "C", "C", "C", "Si", "Si", "Si", "Si", "Si", "Si", "C", "C", "C", "C", "C", "C", "Si", "Si", "Si", "Si", "Si", "Si", "C", "C", "C", "C", "C", "C", "Si", "Si", "Si", "Si", "Si", "Si", "C", "C", "C", "C", "C", "C", "Si", "Si", "Si", "Si", "Si", "Si", "Cu", "Cu", "Cu", "Zn", "Zn", "Zn", "Cu", "Zn", "Cu", "Zn", "Zn", "Cu", "Cu", "Zn", "Zn", "Cu", "Zn", "Cu", "Cu", "Zn", "Cu", "Zn", "Cu", "Zn", "Cu", "Zn", "Cu", "Zn", "Cu", "Zn", "Cu", "Zn", "Cu", "Zn", "Cu", "Zn", "Cu", "Zn", "Cu", "Zn", "Cu", "Zn", "Cu", "Zn", "Cu", "Zn", "Cu", "Zn"], "cartesian_positions_angstrom": [[-1.546, 7.698, -16.804], [-1.279, 10.158, -16.886], [-1.815, 5.234, -16.866], [-4.026, 6.468, -16.76], [-2.133, 2.786, -16.749], [0.595, 6.479, -16.716], [-3.672, 8.944, -16.741], [0.32, 4.02, -16.529], [-3.389, 11.404, -16.524], [0.004, 1.556, -16.375], [-3.09, 4.618, -14.862], [-2.745, 7.189, -14.709], [-0.343, 8.217, -14.707], [-2.347, 9.72, -14.644], [-0.747, 5.687, -14.635], [1.746, 6.601, -14.521], [1.332, 2.648, -14.532], [-5.004, 6.15, -14.384], [-1.154, 3.102, -14.378], [-2.842, 3.067, -12.616], [-3.31, 6.182, -12.618], [0.27, 6.165, -12.505], [-3.358, 9.241, -12.508], [3.004, 6.165, -12.434], [0.077, 3.084, -12.432], [-3.079, 4.625, -11.542], [0.033, 7.722, -11.474], [-3.114, 7.685, -11.476], [0.032, 4.653, -11.403], [-3.113, 10.753, -11.404], [-0.001, 1.546, -11.361], [-1.54, 7.703, -10.409], [-1.546, 4.652, -10.385], [-1.534, 10.754, -10.387], [-1.541, 1.561, -10.313], [-4.617, 7.688, -10.314], [1.539, 4.624, -10.288], [-1.546, 6.179, -9.294], [-1.534, 9.227, -9.295], [-4.609, 6.132, -9.272], [-1.55, 3.116, -9.271], [1.535, 6.174, -9.234], [-4.615, 9.23, -9.234], [-3.075, 6.157, -8.174], [-0.005, 9.244, -8.174], [-0.012, 6.167, -8.167], [-3.067, 9.234, -8.167], [-6.151, 6.156, -8.161], [-0.008, 3.088, -8.162], [-3.074, 7.695, -7.084], [-3.079, 4.622, -7.084], [-0.006, 7.706, -7.085], [-0.001, 1.543, -7.083], [-0.007, 4.627, -7.081], [-3.074, 10.773, -7.081], [-4.617, 7.7, -5.99], [1.538, 4.62, -5.99], [1.537, 7.698, -5.99], [-1.542, 4.619, -5.987], [-4.616, 4.621, -5.987], [-1.539, 7.699, -5.986], [-1.54, 3.079, -4.902], [-1.54, 6.158, -4.901], [-1.539, 9.238, -4.901], [-4.618, 6.161, -4.902], [1.539, 3.081, -4.903], [1.539, 6.159, -4.903], [3.079, 6.157, -3.81], [0.0, 3.079, -3.81], [0.0, 6.157, -3.81], [0.0, 9.236, -3.81], [-3.079, 6.157, -3.81], [-3.079, 9.236, -3.81], [0.0, 1.539, -2.721], [0.0, 4.618, -2.721], [0.0, 7.696, -2.721], [-3.079, 4.618, -2.721], [-3.079, 7.696, -2.721], [-3.079, 10.775, -2.721], [-1.539, 10.775, -1.633], [-4.618, 7.696, -1.633], [1.539, 4.618, -1.633], [1.539, 7.696, -1.633], [-1.539, 4.618, -1.633], [-1.539, 7.696, -1.633], [-4.618, 6.157, -0.544], [1.539, 3.079, -0.544], [1.539, 6.157, -0.544], [-1.539, 3.079, -0.544], [-1.539, 6.157, -0.544], [-1.539, 9.236, -0.544], [0.0, 9.236, 0.544], [-3.079, 6.157, 0.544], [-3.079, 9.236, 0.544], [3.079, 6.157, 0.544], [0.0, 3.079, 0.544], [0.0, 6.157, 0.544], [-3.079, 4.618, 1.633], [-3.079, 7.696, 1.633], [-3.079, 10.775, 1.633], [0.0, 1.539, 1.633], [0.0, 4.618, 1.633], [0.0, 7.696, 1.633], [1.539, 7.696, 2.721], [-1.539, 4.618, 2.721], [-1.539, 7.696, 2.721], [-1.539, 10.775, 2.721], [-4.618, 7.696, 2.721], [1.539, 4.618, 2.721], [-1.539, 3.079, 3.81], [-1.539, 6.157, 3.81], [-1.539, 9.236, 3.81], [-4.618, 6.157, 3.81], [1.539, 3.079, 3.81], [1.539, 6.157, 3.81], [3.08, 6.154, 4.899], [0.002, 3.077, 4.899], [0.003, 6.152, 4.897], [0.002, 9.231, 4.895], [-3.082, 6.158, 4.896], [-3.081, 9.236, 4.899], [-3.079, 4.615, 5.983], [0.01, 7.688, 5.991], [0.008, 1.536, 5.994], [-3.094, 7.698, 5.994], [0.0, 4.614, 5.998], [-3.078, 10.774, 6.002], [-1.544, 7.688, 7.053], [-1.549, 4.612, 7.074], [-1.52, 1.532, 7.08], [-4.605, 4.614, 7.081], [1.537, 4.614, 7.089], [-4.629, 7.699, 7.104], [-1.53, 9.219, 8.134], [-1.563, 6.155, 8.14], [-1.534, 3.07, 8.161], [1.56, 6.154, 8.182], [-4.606, 6.152, 8.188], [1.52, 3.09, 8.209], [-0.021, 6.239, 9.206], [-0.002, 9.088, 9.235], [-3.049, 9.225, 9.244], [-3.06, 12.153, 9.279], [-3.064, 6.235, 9.292], [-0.038, 3.182, 9.309], [-2.728, 10.643, 11.04], [-2.822, 7.791, 11.045], [-0.285, 7.624, 11.066], [-3.139, 4.536, 11.077], [-5.249, 7.651, 11.228], [-0.386, 4.962, 11.25], [-1.232, 2.725, 11.352], [1.807, 6.313, 11.495], [-1.48, 9.283, 12.717], [-1.705, 6.866, 13.111], [-4.233, 5.58, 13.116], [-1.946, 4.427, 13.283], [-3.884, 8.045, 13.336], [0.22, 3.234, 13.335], [-3.549, 10.561, 13.357], [0.474, 5.681, 13.489], [0.682, 8.141, 13.372], [-0.13, 0.796, 13.557], [-1.113, 2.612, 15.43], [1.677, 6.326, 15.571], [-2.97, 6.258, 15.249], [-3.33, 3.779, 15.272], [1.392, 3.871, 15.476], [-5.049, 7.576, 15.566], [-0.525, 7.461, 15.433], [-0.83, 5.037, 15.473], [-2.324, 11.274, 15.468], [-2.622, 8.769, 15.346], [-2.098, 4.407, 17.493], [0.721, 8.131, 17.552], [-3.875, 8.207, 17.652], [-4.191, 5.7, 17.571], [0.398, 5.694, 17.578], [0.114, 3.257, 17.567], [-1.44, 9.354, 17.469], [-1.794, 6.883, 17.511], [-0.141, 0.817, 17.652], [-3.549, 10.666, 17.623], [-3.001, 6.274, 19.698], [-3.333, 3.811, 19.592], [1.35, 3.913, 19.717], [-5.074, 7.597, 19.816], [-0.559, 7.516, 19.65], [-0.85, 5.064, 19.611], [-2.357, 11.273, 19.829], [-2.695, 8.779, 19.754], [-1.109, 2.616, 19.673], [1.656, 6.348, 19.658]]}, "structure_relaxed_in_r2scan": {"lattice_angstrom": [[3.079, 6.157, 0.0], [-6.157, 6.157, 0.0], [2.337, 0.356, 38.54]], "species": ["Zn", "Cu", "Cu", "Zn", "Zn", "Cu", "Cu", "Zn", "Zn", "Cu", "Zn", "Cu", "Cu", "Zn", "Zn", "Zn", "Zn", "Cu", "Cu", "Si", "Si", "Si", "Si", "Si", "Si", "C", "C", "C", "C", "C", "C", "Si", "Si", "Si", "Si", "Si", "Si", "C", "C", "C", "C", "C", "C", "Si", "Si", "Si", "Si", "Si", "Si", "C", "C", "C", "C", "C", "C", "Si", "Si", "Si", "Si", "Si", "Si", "C", "C", "C", "C", "C", "C", "Si", "Si", "Si", "Si", "Si", "Si", "C", "C", "C", "C", "C", "C", "Si", "Si", "Si", "Si", "Si", "Si", "C", "C", "C", "C", "C", "C", "Si", "Si", "Si", "Si", "Si", "Si", "C", "C", "C", "C", "C", "C", "Si", "Si", "Si", "Si", "Si", "Si", "C", "C", "C", "C", "C", "C", "Si", "Si", "Si", "Si", "Si", "Si", "C", "C", "C", "C", "C", "C", "Si", "Si", "Si", "Si", "Si", "Si", "C", "C", "C", "C", "C", "C", "Si", "Si", "Si", "Si", "Si", "Si", "Cu", "Cu", "Cu", "Zn", "Zn", "Zn", "Cu", "Zn", "Cu", "Zn", "Zn", "Cu", "Cu", "Zn", "Zn", "Cu", "Zn", "Cu", "Cu", "Zn", "Cu", "Zn", "Cu", "Zn", "Cu", "Zn", "Cu", "Zn", "Cu", "Zn", "Cu", "Zn", "Cu", "Zn", "Cu", "Zn", "Cu", "Zn", "Cu", "Zn", "Cu", "Zn", "Cu", "Zn", "Cu", "Zn", "Cu", "Zn"], "cartesian_positions_angstrom": [[-1.553, 7.714, -16.806], [-1.291, 10.165, -16.864], [-1.828, 5.259, -16.846], [-4.05, 6.478, -16.783], [-2.132, 2.801, -16.784], [0.59, 6.491, -16.678], [-3.696, 8.941, -16.744], [0.294, 4.021, -16.51], [-3.416, 11.388, -16.502], [-0.012, 1.541, -16.35], [-3.089, 4.62, -14.849], [-2.775, 7.153, -14.743], [-0.327, 8.26, -14.732], [-2.359, 9.692, -14.657], [-0.748, 5.714, -14.626], [1.739, 6.621, -14.481], [1.334, 2.627, -14.502], [-5.023, 6.127, -14.399], [-1.139, 3.115, -14.401], [-2.849, 3.05, -12.616], [-3.3, 6.186, -12.62], [0.224, 6.14, -12.499], [-3.281, 9.252, -12.511], [3.026, 6.16, -12.438], [0.048, 3.077, -12.444], [-3.074, 4.62, -11.54], [0.037, 7.705, -11.461], [-3.107, 7.69, -11.466], [0.043, 4.63, -11.39], [-3.113, 10.759, -11.393], [0.005, 1.541, -11.359], [-1.536, 7.698, -10.406], [-1.543, 4.644, -10.385], [-1.529, 10.751, -10.385], [-1.537, 1.551, -10.313], [-4.612, 7.686, -10.315], [1.543, 4.616, -10.283], [-1.541, 6.17, -9.284], [-1.532, 9.224, -9.284], [-4.606, 6.132, -9.263], [-1.546, 3.106, -9.262], [1.539, 6.167, -9.225], [-4.612, 9.225, -9.224], [-3.071, 6.154, -8.176], [-0.003, 9.24, -8.176], [-0.009, 6.164, -8.167], [-3.065, 9.23, -8.167], [-6.147, 6.153, -8.161], [-0.005, 3.084, -8.161], [-3.072, 7.692, -7.079], [-3.077, 4.619, -7.08], [-0.004, 7.702, -7.079], [0.002, 1.539, -7.076], [-0.004, 4.624, -7.076], [-3.071, 10.77, -7.075], [-4.614, 7.698, -5.99], [1.54, 4.618, -5.991], [1.538, 7.695, -5.99], [-1.54, 4.617, -5.987], [-4.614, 4.619, -5.987], [-1.538, 7.697, -5.988], [-1.539, 3.077, -4.899], [-1.539, 6.157, -4.897], [-1.539, 9.236, -4.898], [-4.617, 6.159, -4.899], [1.54, 3.08, -4.899], [1.539, 6.157, -4.899], [3.079, 6.157, -3.81], [0.0, 3.079, -3.81], [0.0, 6.157, -3.81], [0.0, 9.236, -3.81], [-3.079, 6.157, -3.81], [-3.079, 9.236, -3.81], [0.0, 1.539, -2.721], [0.0, 4.618, -2.721], [0.0, 7.696, -2.721], [-3.079, 4.618, -2.721], [-3.079, 7.696, -2.721], [-3.079, 10.775, -2.721], [-1.539, 10.775, -1.633], [-4.618, 7.696, -1.633], [1.539, 4.618, -1.633], [1.539, 7.696, -1.633], [-1.539, 4.618, -1.633], [-1.539, 7.696, -1.633], [-4.618, 6.157, -0.544], [1.539, 3.079, -0.544], [1.539, 6.157, -0.544], [-1.539, 3.079, -0.544], [-1.539, 6.157, -0.544], [-1.539, 9.236, -0.544], [0.0, 9.236, 0.544], [-3.079, 6.157, 0.544], [-3.079, 9.236, 0.544], [3.079, 6.157, 0.544], [0.0, 3.079, 0.544], [0.0, 6.157, 0.544], [-3.079, 4.618, 1.633], [-3.079, 7.696, 1.633], [-3.079, 10.775, 1.633], [0.0, 1.539, 1.633], [0.0, 4.618, 1.633], [0.0, 7.696, 1.633], [1.539, 7.696, 2.721], [-1.539, 4.618, 2.721], [-1.539, 7.696, 2.721], [-1.539, 10.775, 2.721], [-4.618, 7.696, 2.721], [1.539, 4.618, 2.721], [-1.539, 3.079, 3.81], [-1.539, 6.157, 3.81], [-1.539, 9.236, 3.81], [-4.618, 6.157, 3.81], [1.539, 3.079, 3.81], [1.539, 6.157, 3.81], [3.08, 6.156, 4.902], [0.002, 3.08, 4.9], [0.002, 6.154, 4.899], [0.001, 9.232, 4.897], [-3.083, 6.159, 4.898], [-3.082, 9.24, 4.901], [-3.078, 4.616, 5.976], [0.008, 7.689, 5.985], [0.006, 1.54, 5.987], [-3.097, 7.702, 5.987], [-0.0, 4.618, 5.995], [-3.08, 10.778, 5.999], [-1.549, 7.694, 7.049], [-1.551, 4.615, 7.074], [-1.521, 1.536, 7.074], [-4.604, 4.618, 7.076], [1.534, 4.62, 7.092], [-4.632, 7.703, 7.1], [-1.536, 9.226, 8.125], [-1.568, 6.158, 8.134], [-1.536, 3.068, 8.157], [1.554, 6.162, 8.188], [-4.605, 6.158, 8.179], [1.523, 3.098, 8.212], [-0.036, 6.28, 9.204], [-0.006, 9.07, 9.227], [-3.046, 9.228, 9.256], [-3.055, 12.195, 9.283], [-3.068, 6.242, 9.306], [-0.041, 3.129, 9.309], [-2.708, 10.679, 11.028], [-2.852, 7.817, 11.044], [-0.314, 7.646, 11.064], [-3.147, 4.518, 11.056], [-5.266, 7.599, 11.25], [-0.442, 5.006, 11.244], [-1.235, 2.73, 11.347], [1.771, 6.305, 11.553], [-1.489, 9.304, 12.71], [-1.709, 6.884, 13.11], [-4.225, 5.608, 13.081], [-1.968, 4.429, 13.265], [-3.88, 8.076, 13.341], [0.215, 3.239, 13.308], [-3.545, 10.594, 13.369], [0.441, 5.662, 13.51], [0.677, 8.139, 13.376], [-0.115, 0.82, 13.564], [-1.115, 2.615, 15.42], [1.684, 6.318, 15.562], [-2.97, 6.262, 15.233], [-3.323, 3.767, 15.274], [1.396, 3.846, 15.447], [-5.044, 7.569, 15.582], [-0.533, 7.446, 15.427], [-0.842, 5.031, 15.476], [-2.296, 11.282, 15.468], [-2.601, 8.781, 15.341], [-2.087, 4.41, 17.491], [0.718, 8.131, 17.522], [-3.864, 8.228, 17.653], [-4.179, 5.718, 17.581], [0.404, 5.704, 17.592], [0.122, 3.262, 17.563], [-1.437, 9.363, 17.505], [-1.791, 6.888, 17.541], [-0.151, 0.813, 17.663], [-3.543, 10.671, 17.589], [-3.002, 6.253, 19.736], [-3.301, 3.809, 19.607], [1.378, 3.912, 19.688], [-5.058, 7.58, 19.817], [-0.526, 7.528, 19.657], [-0.83, 5.061, 19.628], [-2.337, 11.246, 19.812], [-2.682, 8.751, 19.771], [-1.093, 2.6, 19.647], [1.682, 6.334, 19.679]]}}], "notes_on_the_results": {"notes": ["the search could add or remove atoms at the chemical potentials given, as if from a reservoir, and the interface energy includes what that gained; had the two crystals been their only source, with pure elements left over, the same cells would give 2.01 J/m², or less if those elements reacted in turn"]}, "run_times": ["structure search with the learned potential PET-MAD, 5 runs (114 to 233 atoms): 601 to 1,602 s each on 16 vCPUs (AMD EPYC).", "r²SCAN relaxation in our DFT code, 3 runs (114 to 193 atoms): 57 to 226 s each on 16 vCPUs (AMD EPYC, Intel Xeon).", "r²SCAN single point in our DFT code (120 atoms): 453 s on 16 vCPUs (Intel Xeon).", "r²SCAN single point in our DFT code, 2 runs (114 to 193 atoms): 123 to 318 s each on 16 vCPUs (AMD EPYC, Intel Xeon)."]}